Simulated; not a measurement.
{"material": "amorphous C₄₅N₂₃Si₁₇H₁₅ at 3.127 g/cm³", "nominal_atomic_percent": {"C": 45.0, "H": 15.0, "N": 23.0, "Si": 17.0}, "how_its_cells_were_made": "Learned potentials (NEPs) cooled 6 melts of about 112 atoms (starting temperature 4000 K) at 8.8 to 35 K/ps, at the stated density. Of several coolings of each, the amorphous one of lowest energy was annealed by the learned potential PET-MAD. The amorphous ones were 6 from NEP89. VASP, in r²SCAN+rVV10 without spin, then relaxed each glass's atoms at 0 K. Springs hindered gas molecules from forming while it was hot. The density is an input. So fast a quench leaves far more dangling bonds than a real film has, and the composition may really crystallise or unmix.", "caution": "Some of these results are doubtful; see the notes after them.", "cells": 6, "density": {"method": "It's an input.", "g_per_cm3": 3.13}, "pressure": {"method": "The static pressure at that density, in r²SCAN+rVV10 by our DFT code.", "known_error": "It was within 1.5 GPa of VASP's in 19 films. It depends on the quench, and isn't a prediction of a deposited film's stress.", "caution": "Some of these results are doubtful; see the notes after them.", "gpa": 19.3, "notes_on_the_results": {"caution": ["At this density the quenched network is strongly compressed, so the values below aren't those of a film that is free of stress."]}}, "thermal_conductivity": {"method": "Calculated by the harmonic theory of Allen and Feldman, in r²SCAN+rVV10 without spin, by our plane-wave PAW DFT code. That relaxed each cell's atoms again at its volume, to 0.003 eV/Å, and found its force constants by perturbation theory, at 500 eV and the k-point (¼, ¼, ¼). They were interpolated to 4×4×4 wavevectors, with the long-ranged forces of the Born charges. Those forces are left out in cells 4 and 6, where the filled and empty levels at that k-point, which may be a defect's, lie within 0.5 eV, and the levels there are smeared by 0.05 eV. A mode's diffusivity sums its couplings to the others by the heat flux, and we gave that sum's delta function a Gaussian's standard deviation of 2.5 to 2.6 meV, which is four spacings of the lower half of the modes. The modes have Bose–Einstein statistics, and the structure is frozen at every temperature. Anharmonicity, the long free paths of sound waves, any electrons' heat and a film's interfaces are left out.", "known_error": "It failed its check, and can read far too low. For 17 films of silicon nitride, silicon and carbon at room temperature, it gave a median 0.7 of the measured value, and 0.4 to 1.0 for eight in ten. It told them apart no better than one constant does. Hydrogenated silicon came out at a third of the measured value, and a bulk diamond-like carbon at under a tenth. Three carbon films read 0.8 to 1.5 at room temperature, and 0.4 to 0.9 at 100 K.", "numerical_tests": "In tests on ten networks' cells, more k-points moved the value at 300 K by 1% or less, and the Born charges' forces by up to 3%. Twice the atoms raised silicon's by 11%. VASP's force constants, with our own sum, agreed within about 1% in one cell.", "cautions": ["Some of these results are doubtful; see the notes after them."], "at_300_k_w_per_m_k": 1.49, "its_standard_error_over_the_cells": 0.01, "by_cell_at_300_k_w_per_m_k": {"1": 1.48, "2": 1.51, "3": 1.45, "4": 1.49, "5": 1.54, "6": 1.47}, "thermal_diffusivity_at_300_k_mm2_per_s": 0.689, "by_temperature_w_per_m_k": {"100 K": 0.452, "150 K": 0.787, "200 K": 1.07, "250 K": 1.31, "300 K": 1.49, "400 K": 1.75, "500 K": 1.91, "600 K": 2.02}, "notes_on_the_results": {"cautions": ["In cells 1 and 2, halving or doubling the Gaussian changes the value at 300 K by 10 to 12%.", "In every cell, halving or doubling the Gaussian changes the value at 100 K by 22 to 32%."]}}, "minimum_thermal_conductivity": {"method": "Cahill and Pohl's formula, for comparison, with the speeds of sound from Voigt's averages of VASP's r²SCAN+rVV10 elastic constants. For those a learned potential proposed how the ions follow a strain.", "known_error": "For 17 films, the value at 300 K was a median 0.75 of the measured one, and 0.55 to 1.5 for eight in ten. It told them apart no better than one constant does.", "longitudinal_and_transverse_speeds_km_per_s": [12.2, 6.9], "at_300_k_w_per_m_k": 1.9, "at_high_temperature_w_per_m_k": 3.9}, "thermodynamics": {"method": "Our harmonic sums over the same r²SCAN+rVV10 modes of our DFT code, at constant volume.", "known_error": "They weren't checked against measurements. They leave out anharmonicity, expansion, the glass transition and the configurational entropy.", "heat_capacity_j_per_g_k": {"100 K": 0.117, "150 K": 0.255, "200 K": 0.402, "250 K": 0.55, "300 K": 0.691, "400 K": 0.934, "500 K": 1.12, "600 K": 1.26}, "vibrational_entropy_at_300_k_j_per_k_and_mole_of_atoms": 5.85, "zero_point_energy_mev_per_atom": 174.0}, "vibrations": {"method": "Our sums over the same harmonic r²SCAN+rVV10 modes and Allen–Feldman diffusivities of our DFT code, with the cells pooled. A participation ratio is 1 where all atoms share a mode's energy equally.", "known_error": "They weren't checked against measurements. In four cells of various glasses, VASP's wavenumbers agreed within about 5 cm⁻¹ (root mean square). So small a cell describes the lowest band poorly, and overstates a localised mode's participation ratio.", "columns": ["per cent of the modes", "their mean diffusivity in mm²/s", "per cent of the conductivity at 300 K", "their mean participation ratio at Γ", "per cent of the infrared intensity at Γ, by the Born charges of cells 1, 2, 3 and 5"], "by_wavenumber_per_cm": {"0 to 200": [3.0, 1.909, 21.0, 0.29, 0.7], "200 to 400": [14.1, 0.864, 39.3, 0.36, 4.6], "400 to 600": [15.0, 0.645, 24.0, 0.41, 11.0], "600 to 800": [14.7, 0.422, 10.4, 0.39, 13.2], "800 to 1000": [15.0, 0.241, 3.6, 0.28, 30.8], "1000 to 1200": [15.4, 0.156, 1.4, 0.23, 24.2], "1200 to 1400": [12.0, 0.069, 0.3, 0.14, 5.3], "1400 to 1600": [4.5, 0.02, 0.0, 0.05, 3.9], "1600 to 1800": [1.2, 0.005, 0.0, 0.03, 1.8], "1800 to 2000": [0.1, 0.0, 0.0, 0.02, 0.0], "2800 to 3000": [0.2, 0.0, 0.0, 0.01, 0.5], "3000 to 3200": [3.0, 0.002, 0.0, 0.01, 1.0], "3200 to 3400": [1.3, 0.0, 0.0, 0.01, 0.5], "3400 to 3600": [0.3, 0.0, 0.0, 0.01, 0.4]}}, "dielectric_response": {"method": "Perturbation theory in r²SCAN+rVV10 by our DFT code, on a shifted 2×2×2 mesh, with the ions' part from the harmonic modes at Γ. One soft mode can dominate that part in a cell, so these are medians over cells 1, 2, 3 and 5.", "known_error": "These weren't checked against measurements, and defect levels in a quenched cell's gap can inflate them. In 16 cells the electronic constant was a median 7% above that of a method in VASP, and the static one 11%.", "electronic_dielectric_constant": 5.84, "static_dielectric_constant": 9.24, "mean_born_charges_e": {"C": -0.07, "H": 0.1, "N": -2.54, "Si": 3.48}}, "notes_on_the_results": {"caution": ["Some or all of this glass's cells have partly unmixed, into domains about as wide as a cell. So the values can depend on the cell's size, and needn't be a uniform glass's."]}, "run_times": ["r²SCAN+rVV10 relaxation, perturbation theory with a field and Allen–Feldman sums in our DFT code, 4 runs (111 atoms): 384 to 514 s each on 16 vCPUs (AMD EPYC).", "r²SCAN+rVV10 relaxation, perturbation theory and Allen–Feldman sums in our DFT code, 2 runs (111 to 114 atoms): 385 to 409 s each on 16 vCPUs (AMD EPYC)."]}